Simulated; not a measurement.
{"formula": "Hf2As", "space_group": "Pnnm", "property": "orbital make-up of the electronic states", "method": {"name": "r²SCAN, with Löwdin's projections of the states", "program": "our DFT code", "known_error": "In our tests on 61 crystals, our DFT code and VASP agreed within 0.05 eV on a centre and 1 point on a share nine times in ten, but another choice of orbitals often changes a share by 10 to 60% of itself, and typically moves a centre by 0.1 eV, or by 0.3 for an early metal's d and 0.7 for a metal's p."}, "notes": ["Our DFT code projects the states on free atoms' orbitals, made orthogonal by Löwdin's method, and our own script averages over energy, so counts and shares are approximate.", "A shell's centre is the mean energy of the middle 80% of its filled states, over all its element's atoms, and its marks are the means around their 10% and 90% points. Its count includes its share of the bonds, so a formally empty shell has one too.", "Energies are from the Fermi level, and states are counted down to −17 eV. A shell may have gaps between its marks, so its centre is a mean and needn't be a level. Weight in a distant band can pull a mark far out, and the centre too.", "Densities of states are of both spins, and are converged to about 5%, except beside narrow peaks and in dips. Those at the Fermi level are averaged over about 0.1 eV, so beside a steep edge they take in its tail.", "The rest of the states lies in shells that aren't named, such as most elements' outer s, or in no orbital, as between the atoms. Most metals' empty p shells aren't projected on, so their neighbours' counts and shares take in part of that weight.", "These states are calculated without spin–orbit coupling, which would split Hf 5d."], "values": {"filled_shells": {"Hf 5d": {"electrons_per_atom": 3.1, "centre_eV": -2.21, "lower_mark_eV": -6.8, "upper_mark_eV": -0.4}, "As 4s": {"electrons_per_atom": 1.4, "centre_eV": -12.15, "lower_mark_eV": -12.9, "upper_mark_eV": -9.7}, "As 4p": {"electrons_per_atom": 3.7, "centre_eV": -4.25, "lower_mark_eV": -6.1, "upper_mark_eV": -2.3}}, "states_at_the_fermi_level_per_eV_per_atom": 0.51, "mean_states_per_eV_per_atom_in_ranges_from_the_fermi_level": {"−1.5 to 0 eV": 0.75, "−0.3 to 0 eV": 0.53, "0 to 0.3 eV": 0.56, "0 to 1.5 eV": 0.49}, "shares_at_the_fermi_level_percent": {"Hf 5d": 90, "As 4p": 4, "As 4s": 1, "the rest": 5}, "states_at_the_fermi_level_per_eV_per_atom_of_its_element": {"Hf 5d": 0.68, "As 4s": 0.01, "As 4p": 0.065}}, "structure": {"cell": {"a": 12.461, "b": 15.364, "c": 3.675}, "sites": [["Hf", "4g", 0.0257, 0.105, 0], ["Hf", "4g", 0.0848, 0.5746, 0], ["Hf", "4g", 0.3124, 0.7063, 0], ["Hf", "4g", 0.3468, 0.4774, 0], ["Hf", "4g", 0.3862, 0.9185, 0], ["Hf", "4g", 0.4009, 0.2428, 0], ["As", "4g", 0.0589, 0.2876, 0], ["As", "4g", 0.1897, 0.8495, 0], ["As", "4g", 0.2556, 0.0871, 0]], "relaxed_in": "r²SCAN", "starting_structure": "a calculated one from the Materials Project"}, "ground_state": {"method": "r²SCAN", "program": "our DFT code", "energy_above_hull_meV_per_atom": 0, "magnetic_order": "none"}, "notes_on_the_results": {"notes": ["Within 1.5 eV of the Fermi level the density of states, per eV and atom and averaged over about 0.1 eV, is highest (1.08) at −1.05 eV. It stays above half of that from −1.73 to −0.58 eV, which reaches beyond those 1.5 eV. Within 1.5 eV of the Fermi level it is lowest (0.33) at +0.95 eV."]}, "run_times": {"this_property": ["Our DFT code, r²SCAN single point with density of states (36 atoms, 90 k-points, 540-point k-mesh for the density of states): 15 min on 16 vCPUs (Intel Xeon)."]}}